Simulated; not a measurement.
{"material": "RuGa on β-Ga₂O₃(001)", "family": "contacts to zinc oxide and gallium oxide", "design": {"semiconductor": "beta-Ga2O3", "face": "(001)", "contact": "RuGa"}, "name": "RuGa on β-Ga₂O₃(001)", "semiconductor": "beta-Ga2O3", "semiconductor_face": "(001)", "contact": "RuGa", "contact_structure": "relaxed from COD 1523920", "contact_space_group": "Pm-3m", "spin": "none, so any magnetic order is left out", "terminating_element": null, "segregated_element": null, "method": "Periodic cells of alternating semiconductor and contact, each with two interfaces and its own orientation of the contact, which takes the strain. The learned potential PET-MAD chose each cell's endings and arrangement. The DFT code then relaxed all but the semiconductor's middle in r²SCAN (PAW, 480 eV). A barrier joins r²SCAN's Fermi level to the bulk's HSE06 band edges through the electrostatic potential in that middle. It and the interface energy are means of the cell's two interfaces. The interface energy is against the bulk semiconductor and the strained contact, whose strain energy is the learned potential's, at the chemical potentials given, which are in the middle of any range that is left free, and against the pure element for any added atoms. That with no reservoir has each cell at the potentials that favour it least, of those that the two crystals allow. A relaxation has settled once its forces are under 0.12 eV/Å and the next step promises under 0.03 eV, or once they are under 0.35 eV/Å and two steps have gained under 0.03 eV.", "check_against_measurements": {"summary": "This method failed its comparison with measurements on such contacts. Against published electron barriers of 28 contacts on ZnO and β-Ga₂O₃, it was 0.57 eV off (root mean square), and 0.28 eV too low on average. The difference between two contacts was 0.75 eV off, which is worse than the 0.25 eV of predicting none, as it makes barriers vary with the metal far more than measured ones do. Compounds and interface energies are unchecked. That comparison came before the search was made to favour stoichiometric faces, and a rerun of most of its cases was still worse than predicting none. The calculated gaps of ZnO and β-Ga₂O₃ are only 2.50 and 4.19 eV, against a measured 3.35 (as quoted in Allen's thesis, University of Canterbury, 2008) and 4.88 (as quoted by Mock et al., Physical Review B 96, 245205, 2017), so hole barriers are probably too low. So these values are this method's, and aren't known to be a real contact's.", "properties": {}}, "notes": ["every interface is clean and at 0 K; the search lets the outer 3 to 4 Å of each crystal mix, which for a reactive metal can take up most or all of the contact, as that may be only 11 Å thick", "the search is short and can miss the lowest arrangement, and the barriers have no image lowering or band bending", "the k-mesh is shifted to leave out the zone's centre, so states at a band's very edge aren't sampled; a negative barrier means that the Fermi level lies in the band, and its size is rough", "in choosing the cells, any more or less O than a stoichiometric face has was priced at whichever end of the semiconductor's range of chemical potentials favours it least"], "caution": "Some of these results are doubtful; see the notes after them.", "electron_barrier_eV": 1.26, "hole_barrier_eV": 2.93, "hse06_band_gap_eV": 4.19, "interface_energy_J_per_m2": 1.09, "interface_energy_with_no_reservoir_J_per_m2": 1.36, "values_are": "means over the cells", "cells_without_a_result": 0, "barrier_standard_error_eV": 0.24, "barrier_standard_error_is": "from these cells' scatter", "chemical_potentials_against_the_elements_eV": {"Ga": -0.32, "O": -3.26, "Ru": -0.32}, "cells": [{"contact_face": "(100)", "contact_strains_percent": [2.2, 1.3], "area_angstrom2": 74.5, "formula": "Ga104O96Ru32", "electron_barrier_eV": 1.73, "hole_barrier_eV": 2.45, "interface_energy_J_per_m2": 1.0, "k_mesh": [4, 2, 1], "largest_force_eV_per_angstrom": 0.101, "relaxation_settled": true, "thickest_mixed_layer_angstrom": 0.0, "contact_atoms": 72, "contact_atoms_over_3.6_angstrom_from_the_semiconductors": 56, "structure_from_the_learned_potential": {"lattice_angstrom": [[-6.077, 0.0, 0.0], [0.0, -12.256, 0.0], [1.525, 5.412, 36.785]], "species": ["Ga", "Ga", "Ga", "Ga", "Ga", "Ga", "Ga", "Ga", "Ru", "Ru", "Ru", "Ru", "Ru", "Ru", "Ru", "Ru", "Ga", "Ga", "Ga", "Ga", "Ga", "Ga", "Ga", "Ga", "O", "O", "O", "O", "Ga", "Ga", "Ga", "Ga", "O", "O", "O", "O", "Ga", "Ga", "Ga", "Ga", "O", "O", "O", "O", "O", "O", "O", "O", "Ga", "Ga", "Ga", "Ga", "O", "O", "O", "O", "Ga", "Ga", "Ga", "Ga", "O", "O", "O", "O", "O", "O", "O", "O", "Ga", "Ga", "Ga", "Ga", "O", "O", "O", "O", "Ga", "Ga", "Ga", "Ga", "O", "O", "O", "O", "O", "O", "O", "O", "Ga", "Ga", "Ga", "Ga", "O", "O", "O", "O", "Ga", "Ga", "Ga", "Ga", "O", "O", "O", "O", "O", "O", "O", "O", "Ga", "Ga", "Ga", "Ga", "O", "O", "O", "O", "Ga", "Ga", "Ga", "Ga", "O", "O", "O", "O", "O", "O", "O", "O", "Ga", "Ga", "Ga", "Ga", "O", "O", "O", "O", "Ga", "Ga", "Ga", "Ga", "O", "O", "O", "O", "O", "O", "O", "O", "Ga", "Ga", "Ga", "Ga", "O", "O", "O", "O", "Ga", "Ga", "Ga", "Ga", "O", "O", "O", "O", "O", "O", "O", "O", "Ga", "Ga", "Ga", "Ga", "O", "O", "O", "O", "Ga", "Ga", "Ga", "Ga", "O", "O", "O", "O", "Ga", "Ga", "Ga", "Ga", "Ga", "Ga", "Ga", "Ga", "Ru", "Ru", "Ru", "Ru", "Ru", "Ru", "Ru", "Ru", "Ga", "Ga", "Ga", "Ga", "Ga", "Ga", "Ga", "Ga", "Ru", "Ru", "Ru", "Ru", "Ru", "Ru", "Ru", "Ru", "Ga", "Ga", "Ga", "Ga", "Ga", "Ga", "Ga", "Ga", "Ru", "Ru", "Ru", "Ru", "Ru", "Ru", "Ru", "Ru"], "cartesian_positions_angstrom": [[-3.772, -5.609, -15.47], [-0.734, -5.609, -15.47], [-3.826, -11.738, -15.471], [-0.788, -11.738, -15.471], [-0.78, -8.699, -15.45], [-3.818, -8.699, -15.45], [-3.781, -2.571, -15.448], [-0.743, -2.571, -15.448], [-2.268, -7.143, -14.015], [-5.306, -7.143, -14.015], [-2.295, -1.013, -14.015], [-5.333, -1.013, -14.015], [-2.17, -4.115, -13.947], [-5.208, -4.115, -13.947], [-2.391, -10.243, -13.948], [-5.43, -10.243, -13.948], [-0.682, -2.516, -12.576], [-3.72, -2.516, -12.576], [-0.848, -8.647, -12.577], [-3.886, -8.647, -12.577], [-0.631, -5.634, -12.522], [-3.67, -5.634, -12.523], [-3.934, -11.76, -12.521], [-0.896, -11.76, -12.521], [-0.255, -5.928, -10.719], [-3.292, -5.928, -10.72], [-4.308, -12.057, -10.718], [-1.269, -12.058, -10.718], [-1.339, -8.886, -10.146], [-4.377, -8.885, -10.146], [-3.219, -2.759, -10.147], [-0.181, -2.759, -10.147], [-2.853, -9.888, -9.778], [-5.89, -9.888, -9.778], [-4.744, -3.76, -9.774], [-1.706, -3.76, -9.775], [-4.756, -5.664, -9.515], [-1.718, -5.664, -9.514], [-2.844, -11.792, -9.515], [-5.882, -11.792, -9.514], [-4.596, -7.544, -8.847], [-1.559, -7.545, -8.847], [-3.001, -1.416, -8.847], [-6.04, -1.417, -8.848], [-3.092, -5.515, -8.092], [-0.052, -5.515, -8.093], [-4.506, -11.643, -8.093], [-1.468, -11.643, -8.094], [-1.486, -1.267, -7.409], [-0.036, -7.395, -7.409], [-3.074, -7.395, -7.408], [-4.524, -1.267, -7.41], [-1.492, -3.174, -7.086], [-4.53, -3.174, -7.087], [-0.029, -9.302, -7.087], [-3.067, -9.302, -7.088], [-3.011, -4.172, -6.798], [-4.586, -10.3, -6.798], [-6.05, -4.172, -6.798], [-1.548, -10.3, -6.798], [-4.586, -7.037, -6.26], [-3.012, -0.909, -6.26], [-1.548, -7.038, -6.26], [0.027, -0.909, -6.26], [-4.562, -10.775, -5.028], [-3.034, -4.647, -5.028], [-1.524, -10.774, -5.028], [0.005, -4.647, -5.028], [-4.557, -7.505, -4.484], [-3.038, -1.377, -4.484], [-1.519, -7.505, -4.484], [0.0, -1.377, -4.484], [-4.557, -2.371, -4.196], [-3.038, -8.498, -4.196], [-1.519, -2.371, -4.196], [0.0, -8.498, -4.196], [-4.557, -4.28, -3.866], [-3.038, -10.408, -3.866], [-1.519, -4.28, -3.866], [0.0, -10.408, -3.866], [-4.557, -6.171, -3.178], [-3.038, -0.043, -3.178], [-1.519, -6.171, -3.178], [0.0, -0.043, -3.178], [-4.557, -10.242, -2.462], [-3.038, -4.115, -2.462], [-1.519, -10.242, -2.462], [0.0, -4.115, -2.462], [-4.557, -12.133, -1.775], [-3.038, -6.005, -1.775], [-1.519, -12.133, -1.775], [0.0, -6.005, -1.775], [-4.557, -1.787, -1.445], [-3.038, -7.915, -1.445], [-1.519, -1.787, -1.445], [0.0, -7.915, -1.445], [-4.557, -8.908, -1.156], [-3.038, -2.78, -1.156], [-1.519, -8.908, -1.156], [0.0, -2.78, -1.156], [-4.557, -5.652, -0.616], [-3.038, -11.78, -0.616], [-1.519, -5.652, -0.616], [0.0, -11.78, -0.616], [-4.557, -9.376, 0.616], [-3.038, -3.248, 0.616], [-1.519, -9.376, 0.616], [0.0, -3.248, 0.616], [-4.557, -6.119, 1.156], [-3.038, -12.247, 1.156], [-1.519, -6.119, 1.156], [0.0, -12.247, 1.156], [-4.557, -0.985, 1.445], [-3.038, -7.113, 1.445], [-1.519, -0.985, 1.445], [0.0, -7.113, 1.445], [-4.557, -2.894, 1.775], [-3.038, -9.022, 1.775], [-1.519, -2.894, 1.775], [0.0, -9.022, 1.775], [-4.557, -4.785, 2.462], [-3.038, -10.913, 2.462], [-1.519, -4.785, 2.462], [0.0, -10.913, 2.462], [-4.557, -8.857, 3.178], [-3.038, -2.729, 3.178], [-1.519, -8.857, 3.178], [0.0, -2.729, 3.178], [-4.557, -10.747, 3.866], [-3.038, -4.619, 3.866], [-1.519, -10.747, 3.866], [0.0, -4.619, 3.866], [-4.557, -0.401, 4.196], [-3.038, -6.529, 4.196], [-1.519, -0.401, 4.196], [0.0, -6.529, 4.196], [-4.557, -7.522, 4.484], [-3.038, -1.394, 4.484], [-1.519, -7.522, 4.484], [0.0, -1.394, 4.484], [-4.552, -4.251, 5.028], [-3.043, -10.38, 5.028], [-1.514, -4.251, 5.028], [-0.004, -10.379, 5.028], [-4.53, -7.989, 6.26], [-3.066, -1.859, 6.261], [-1.491, -7.989, 6.26], [-0.028, -1.86, 6.26], [-3.064, -10.855, 6.798], [-0.026, -10.856, 6.798], [-4.528, -4.727, 6.798], [-1.49, -4.727, 6.798], [-1.546, -11.854, 7.086], [-4.584, -11.853, 7.086], [-3.009, -5.725, 7.086], [-6.047, -5.725, 7.086], [-3.004, -7.632, 7.408], [-6.042, -7.632, 7.409], [-1.554, -1.504, 7.41], [-4.592, -1.504, 7.41], [-1.57, -3.384, 8.093], [-4.61, -3.384, 8.092], [-2.987, -9.512, 8.094], [-6.025, -9.512, 8.093], [-1.484, -7.483, 8.847], [-4.52, -7.483, 8.846], [-0.037, -1.355, 8.849], [-3.076, -1.354, 8.849], [-1.325, -9.365, 9.513], [-3.233, -3.236, 9.513], [-0.194, -3.237, 9.514], [-4.363, -9.364, 9.513], [-3.223, -5.14, 9.777], [-0.184, -5.141, 9.777], [-1.335, -11.268, 9.778], [-4.373, -11.268, 9.778], [-1.698, -6.141, 10.145], [-5.898, -0.012, 10.146], [-4.736, -6.141, 10.145], [-2.859, -0.012, 10.147], [-4.806, -2.974, 10.718], [-1.768, -2.974, 10.717], [-2.787, -9.099, 10.718], [-5.826, -9.099, 10.718], [-5.441, -9.385, 12.518], [-2.402, -9.385, 12.518], [-5.18, -3.256, 12.519], [-2.141, -3.256, 12.519], [-2.354, -0.252, 12.575], [-5.393, -0.252, 12.575], [-2.187, -6.377, 12.575], [-5.226, -6.377, 12.575], [-0.863, -10.909, 13.942], [-3.901, -10.909, 13.942], [-3.68, -4.78, 13.943], [-0.641, -4.78, 13.943], [-3.778, -1.753, 14.015], [-0.74, -1.753, 14.015], [-0.766, -7.882, 14.015], [-3.804, -7.882, 14.015], [-2.253, -6.322, 15.447], [-5.292, -6.322, 15.447], [-2.292, -0.194, 15.448], [-5.33, -0.194, 15.448], [-5.337, -9.414, 15.467], [-2.299, -9.414, 15.467], [-5.284, -3.285, 15.468], [-2.245, -3.285, 15.468], [-0.765, -10.939, 16.918], [-0.757, -7.862, 16.926], [-0.744, -4.811, 16.918], [-0.752, -1.734, 16.927], [-3.804, -10.939, 16.918], [-3.795, -7.862, 16.926], [-3.782, -4.811, 16.918], [-3.791, -1.734, 16.927], [-2.274, -0.207, 18.398], [-2.275, -9.402, 18.385], [-2.275, -6.336, 18.397], [-2.273, -3.274, 18.385], [-5.312, -0.207, 18.398], [-5.314, -9.402, 18.385], [-5.313, -6.336, 18.397], [-5.312, -3.274, 18.385], [-0.746, -10.925, 19.864], [-0.759, -7.875, 19.857], [-0.766, -4.798, 19.864], [-0.754, -1.746, 19.858], [-3.784, -10.925, 19.864], [-3.797, -7.875, 19.857], [-3.804, -4.798, 19.864], [-3.792, -1.746, 19.858]]}, "structure_relaxed_in_r2scan": {"lattice_angstrom": [[-6.077, 0.0, 0.0], [0.0, -12.256, 0.0], [1.527, 5.44, 36.827]], "species": ["Ga", "Ga", "Ga", "Ga", "Ga", "Ga", "Ga", "Ga", "Ru", "Ru", "Ru", "Ru", "Ru", "Ru", "Ru", "Ru", "Ga", "Ga", "Ga", "Ga", "Ga", "Ga", "Ga", "Ga", "O", "O", "O", "O", "Ga", "Ga", "Ga", "Ga", "O", "O", "O", "O", "Ga", "Ga", "Ga", "Ga", "O", "O", "O", "O", "O", "O", "O", "O", "Ga", "Ga", "Ga", "Ga", "O", "O", "O", "O", "Ga", "Ga", "Ga", "Ga", "O", "O", "O", "O", "O", "O", "O", "O", "Ga", "Ga", "Ga", "Ga", "O", "O", "O", "O", "Ga", "Ga", "Ga", "Ga", "O", "O", "O", "O", "O", "O", "O", "O", "Ga", "Ga", "Ga", "Ga", "O", "O", "O", "O", "Ga", "Ga", "Ga", "Ga", "O", "O", "O", "O", "O", "O", "O", "O", "Ga", "Ga", "Ga", "Ga", "O", "O", "O", "O", "Ga", "Ga", "Ga", "Ga", "O", "O", "O", "O", "O", "O", "O", "O", "Ga", "Ga", "Ga", "Ga", "O", "O", "O", "O", "Ga", "Ga", "Ga", "Ga", "O", "O", "O", "O", "O", "O", "O", "O", "Ga", "Ga", "Ga", "Ga", "O", "O", "O", "O", "Ga", "Ga", "Ga", "Ga", "O", "O", "O", "O", "O", "O", "O", "O", "Ga", "Ga", "Ga", "Ga", "O", "O", "O", "O", "Ga", "Ga", "Ga", "Ga", "O", "O", "O", "O", "Ga", "Ga", "Ga", "Ga", "Ga", "Ga", "Ga", "Ga", "Ru", "Ru", "Ru", "Ru", "Ru", "Ru", "Ru", "Ru", "Ga", "Ga", "Ga", "Ga", "Ga", "Ga", "Ga", "Ga", "Ru", "Ru", "Ru", "Ru", "Ru", "Ru", "Ru", "Ru", "Ga", "Ga", "Ga", "Ga", "Ga", "Ga", "Ga", "Ga", "Ru", "Ru", "Ru", "Ru", "Ru", "Ru", "Ru", "Ru"], "cartesian_positions_angstrom": [[-3.774, -5.627, -15.498], [-0.736, -5.627, -15.498], [-3.827, -11.755, -15.498], [-0.788, -11.755, -15.498], [-0.784, -8.729, -15.451], [-3.822, -8.729, -15.451], [-3.778, -2.6, -15.451], [-0.74, -2.6, -15.451], [-2.274, -7.154, -14.032], [-5.313, -7.154, -14.032], [-2.288, -1.025, -14.032], [-5.326, -1.025, -14.032], [-2.163, -4.158, -13.974], [-5.202, -4.158, -13.974], [-2.398, -10.286, -13.974], [-5.437, -10.286, -13.974], [-0.66, -2.552, -12.582], [-3.699, -2.552, -12.583], [-0.864, -8.681, -12.583], [-3.902, -8.681, -12.583], [-0.619, -5.653, -12.518], [-3.657, -5.653, -12.518], [-3.943, -11.781, -12.518], [-0.904, -11.781, -12.518], [-0.26, -5.9, -10.706], [-3.299, -5.899, -10.706], [-4.3, -12.028, -10.705], [-1.262, -12.027, -10.706], [-1.32, -8.875, -10.15], [-4.358, -8.875, -10.15], [-3.24, -2.747, -10.15], [-0.202, -2.747, -10.15], [-2.834, -9.87, -9.754], [-5.872, -9.87, -9.754], [-4.764, -3.743, -9.754], [-1.726, -3.742, -9.754], [-4.761, -5.647, -9.505], [-1.722, -5.647, -9.505], [-2.838, -11.775, -9.505], [-5.877, -11.775, -9.505], [-4.598, -7.532, -8.838], [-1.558, -7.531, -8.838], [-3.001, -1.404, -8.838], [-6.038, -1.404, -8.838], [-3.095, -5.501, -8.084], [-0.058, -5.502, -8.084], [-4.503, -11.63, -8.084], [-1.464, -11.629, -8.084], [-1.479, -1.254, -7.414], [-0.041, -7.382, -7.414], [-3.079, -7.382, -7.414], [-4.517, -1.254, -7.414], [-1.487, -3.158, -7.072], [-4.525, -3.158, -7.072], [-0.033, -9.286, -7.072], [-3.072, -9.286, -7.072], [-3.007, -4.154, -6.797], [-4.59, -10.283, -6.798], [-6.045, -4.155, -6.797], [-1.552, -10.282, -6.797], [-4.59, -7.036, -6.255], [-3.006, -0.908, -6.255], [-1.553, -7.036, -6.255], [0.032, -0.908, -6.255], [-4.562, -10.759, -5.024], [-3.033, -4.631, -5.024], [-1.524, -10.759, -5.024], [0.005, -4.631, -5.024], [-4.557, -7.505, -4.484], [-3.038, -1.377, -4.484], [-1.519, -7.505, -4.484], [0.0, -1.377, -4.484], [-4.557, -2.371, -4.196], [-3.038, -8.498, -4.196], [-1.519, -2.371, -4.196], [0.0, -8.498, -4.196], [-4.557, -4.28, -3.866], [-3.038, -10.408, -3.866], [-1.519, -4.28, -3.866], [0.0, -10.408, -3.866], [-4.557, -6.171, -3.178], [-3.038, -0.043, -3.178], [-1.519, -6.171, -3.178], [0.0, -0.043, -3.178], [-4.557, -10.242, -2.462], [-3.038, -4.115, -2.462], [-1.519, -10.242, -2.462], [0.0, -4.115, -2.462], [-4.557, -12.133, -1.775], [-3.038, -6.005, -1.775], [-1.519, -12.133, -1.775], [0.0, -6.005, -1.775], [-4.557, -1.787, -1.445], [-3.038, -7.915, -1.445], [-1.519, -1.787, -1.445], [0.0, -7.915, -1.445], [-4.557, -8.908, -1.156], [-3.038, -2.78, -1.156], [-1.519, -8.908, -1.156], [0.0, -2.78, -1.156], [-4.557, -5.652, -0.616], [-3.038, -11.78, -0.616], [-1.519, -5.652, -0.616], [0.0, -11.78, -0.616], [-4.557, -9.376, 0.616], [-3.038, -3.248, 0.616], [-1.519, -9.376, 0.616], [0.0, -3.248, 0.616], [-4.557, -6.119, 1.156], [-3.038, -12.247, 1.156], [-1.519, -6.119, 1.156], [0.0, -12.247, 1.156], [-4.557, -0.985, 1.445], [-3.038, -7.113, 1.445], [-1.519, -0.985, 1.445], [0.0, -7.113, 1.445], [-4.557, -2.894, 1.775], [-3.038, -9.022, 1.775], [-1.519, -2.894, 1.775], [0.0, -9.022, 1.775], [-4.557, -4.785, 2.462], [-3.038, -10.913, 2.462], [-1.519, -4.785, 2.462], [0.0, -10.913, 2.462], [-4.557, -8.857, 3.178], [-3.038, -2.729, 3.178], [-1.519, -8.857, 3.178], [0.0, -2.729, 3.178], [-4.557, -10.747, 3.866], [-3.038, -4.619, 3.866], [-1.519, -10.747, 3.866], [0.0, -4.619, 3.866], [-4.557, -0.401, 4.196], [-3.038, -6.529, 4.196], [-1.519, -0.401, 4.196], [0.0, -6.529, 4.196], [-4.557, -7.522, 4.484], [-3.038, -1.394, 4.484], [-1.519, -7.522, 4.484], [0.0, -1.394, 4.484], [-4.552, -4.268, 5.024], [-3.043, -10.396, 5.024], [-1.514, -4.268, 5.024], [-0.005, -10.396, 5.024], [-4.524, -7.991, 6.254], [-3.07, -1.864, 6.254], [-1.486, -7.991, 6.254], [-0.032, -1.864, 6.254], [-3.069, -10.873, 6.797], [-0.031, -10.872, 6.797], [-4.524, -4.745, 6.797], [-1.486, -4.745, 6.797], [-1.551, -11.869, 7.071], [-4.59, -11.869, 7.071], [-3.004, -5.741, 7.071], [-6.043, -5.741, 7.071], [-2.997, -7.646, 7.413], [-6.036, -7.646, 7.413], [-1.559, -1.518, 7.413], [-4.597, -1.518, 7.413], [-1.574, -3.398, 8.083], [-4.612, -3.398, 8.084], [-2.98, -9.526, 8.084], [-6.019, -9.526, 8.084], [-1.478, -7.495, 8.836], [-4.518, -7.496, 8.837], [-0.038, -1.368, 8.837], [-3.076, -1.368, 8.837], [-1.316, -9.38, 9.503], [-3.237, -3.252, 9.503], [-0.199, -3.252, 9.503], [-4.354, -9.38, 9.503], [-3.241, -5.157, 9.752], [-0.203, -5.157, 9.752], [-1.312, -11.284, 9.753], [-4.35, -11.285, 9.753], [-1.717, -6.152, 10.148], [-5.874, -0.024, 10.148], [-4.755, -6.152, 10.148], [-2.836, -0.024, 10.148], [-4.813, -2.999, 10.703], [-1.774, -2.999, 10.704], [-2.778, -9.127, 10.704], [-5.816, -9.127, 10.704], [-5.456, -9.373, 12.516], [-2.417, -9.373, 12.516], [-5.17, -3.245, 12.516], [-2.132, -3.245, 12.516], [-2.376, -0.218, 12.58], [-5.414, -0.218, 12.58], [-2.172, -6.346, 12.58], [-5.211, -6.346, 12.58], [-0.873, -10.869, 13.97], [-3.911, -10.869, 13.97], [-3.676, -4.741, 13.97], [-0.638, -4.741, 13.97], [-3.787, -1.746, 14.028], [-0.749, -1.746, 14.028], [-0.762, -7.873, 14.028], [-3.8, -7.873, 14.028], [-2.252, -6.3, 15.446], [-5.29, -6.3, 15.446], [-2.296, -0.172, 15.446], [-5.334, -0.173, 15.446], [-5.339, -9.402, 15.493], [-2.3, -9.402, 15.493], [-5.286, -3.274, 15.493], [-2.248, -3.274, 15.493], [-0.755, -10.933, 16.955], [-0.756, -7.848, 16.939], [-0.754, -4.805, 16.955], [-0.754, -1.72, 16.939], [-3.793, -10.933, 16.955], [-3.794, -7.848, 16.939], [-3.792, -4.805, 16.955], [-3.792, -1.72, 16.939], [-2.273, -0.209, 18.419], [-2.275, -9.383, 18.401], [-2.275, -6.337, 18.418], [-2.273, -3.255, 18.401], [-5.311, -0.209, 18.419], [-5.313, -9.383, 18.401], [-5.313, -6.337, 18.418], [-5.311, -3.255, 18.401], [-0.754, -10.914, 19.866], [-0.755, -7.872, 19.881], [-0.755, -4.786, 19.865], [-0.754, -1.744, 19.881], [-3.792, -10.914, 19.866], [-3.793, -7.872, 19.881], [-3.793, -4.786, 19.865], [-3.792, -1.744, 19.881]]}}, {"contact_face": "(100)", "contact_strains_percent": [5.4, -1.8], "area_angstrom2": 74.5, "formula": "Ga104O96Ru31", "electron_barrier_eV": 0.92, "hole_barrier_eV": 3.26, "interface_energy_J_per_m2": 1.02, "rough_electron_barriers_at_the_semiconductors_upper_and_lower_faces_from_the_field_in_its_middle_eV": [0.86, 0.99], "k_mesh": [4, 2, 1], "largest_force_eV_per_angstrom": 0.088, "relaxation_settled": true, "thickest_mixed_layer_angstrom": 0.0, "contact_atoms": 71, "contact_atoms_over_3.6_angstrom_from_the_semiconductors": 45, "structure_from_the_learned_potential": {"lattice_angstrom": [[-1.519, 6.128, 0.0], [-12.153, 0.0, 0.0], [2.823, -0.535, 36.381]], "species": ["Ga", "Ga", "Ga", "Ga", "Ga", "Ga", "Ga", "Ga", "Ru", "Ru", "Ru", "Ru", "Ru", "Ru", "Ru", "Ga", "Ga", "Ga", "Ga", "Ga", "Ga", "Ga", "Ga", "O", "O", "O", "O", "Ga", "Ga", "Ga", "O", "Ga", "O", "O", "O", "Ga", "Ga", "Ga", "Ga", "O", "O", "O", "O", "O", "O", "O", "O", "Ga", "Ga", "Ga", "Ga", "O", "O", "O", "O", "Ga", "Ga", "Ga", "Ga", "O", "O", "O", "O", "O", "O", "O", "O", "Ga", "Ga", "Ga", "Ga", "O", "O", "O", "O", "Ga", "Ga", "Ga", "Ga", "O", "O", "O", "O", "O", "O", "O", "O", "Ga", "Ga", "Ga", "Ga", "O", "O", "O", "O", "Ga", "Ga", "Ga", "Ga", "O", "O", "O", "O", "O", "O", "O", "O", "Ga", "Ga", "Ga", "Ga", "O", "O", "O", "O", "Ga", "Ga", "Ga", "Ga", "O", "O", "O", "O", "O", "O", "O", "O", "Ga", "Ga", "Ga", "Ga", "O", "O", "O", "O", "Ga", "Ga", "Ga", "Ga", "O", "O", "O", "O", "O", "O", "O", "O", "Ga", "Ga", "Ga", "Ga", "O", "O", "O", "O", "Ga", "Ga", "Ga", "Ga", "O", "O", "O", "O", "O", "O", "O", "O", "Ga", "Ga", "Ga", "Ga", "O", "O", "O", "Ga", "Ga", "O", "Ga", "Ga", "O", "O", "O", "O", "Ga", "Ga", "Ga", "Ga", "Ga", "Ga", "Ga", "Ga", "Ru", "Ru", "Ru", "Ru", "Ru", "Ru", "Ru", "Ru", "Ga", "Ga", "Ga", "Ga", "Ga", "Ga", "Ga", "Ga", "Ru", "Ru", "Ru", "Ru", "Ru", "Ru", "Ru", "Ru", "Ga", "Ga", "Ga", "Ga", "Ga", "Ga", "Ga", "Ga", "Ru", "Ru", "Ru", "Ru", "Ru", "Ru", "Ru", "Ru"], "cartesian_positions_angstrom": [[-4.913, 0.76, -15.382], [-5.651, 3.846, -15.334], [-8.525, 3.08, -15.244], [-7.778, -0.004, -15.243], [-2.073, 1.605, -15.274], [-11.37, 2.378, -15.174], [-2.831, 4.586, -15.212], [-12.117, 5.36, -15.153], [-4.655, 5.838, -13.902], [-7.445, 4.977, -13.869], [-0.28, 0.458, -13.863], [-6.553, 1.908, -13.817], [-9.514, 1.216, -13.749], [-10.36, 4.161, -13.323], [-1.245, 3.558, -13.203], [-5.484, 3.825, -12.549], [-8.305, 3.091, -12.425], [-11.48, 2.152, -12.33], [-7.679, 0.08, -12.39], [-4.882, 0.667, -12.402], [-2.182, 1.434, -12.375], [-12.148, 5.553, -12.316], [-3.022, 4.975, -12.237], [-1.574, 0.194, -10.781], [-4.63, 0.192, -10.62], [-10.637, 0.136, -10.604], [-7.612, 0.143, -10.549], [-1.47, 3.459, -10.471], [-4.563, 3.378, -10.211], [-10.465, 3.587, -10.332], [-12.024, 2.399, -10.24], [-7.55, 3.359, -10.058], [-2.982, 2.348, -10.069], [-6.045, 2.369, -9.683], [-9.14, 2.408, -9.741], [-12.158, 0.472, -9.499], [-3.079, 0.465, -9.483], [-6.096, 0.472, -9.41], [-9.132, 0.508, -9.43], [-1.537, 4.654, -8.969], [-4.532, 4.698, -8.852], [-10.634, 4.706, -8.845], [-7.584, 4.702, -8.764], [-1.489, 0.638, -8.179], [-10.669, 0.617, -8.094], [-4.527, 0.617, -8.068], [-7.612, 0.628, -8.039], [-3.037, 4.811, -7.474], [-12.161, 4.823, -7.46], [-6.068, 4.854, -7.379], [-9.119, 4.855, -7.381], [-12.153, 2.91, -7.229], [-3.041, 2.906, -7.188], [-6.075, 2.96, -7.036], [-9.112, 2.955, -7.062], [-1.516, 1.95, -6.822], [-10.634, 1.964, -6.797], [-4.56, 1.959, -6.776], [-7.594, 1.97, -6.754], [-1.528, 5.151, -6.308], [-10.664, 5.186, -6.273], [-7.593, 5.239, -6.246], [-4.524, 5.206, -6.275], [-10.643, 1.483, -5.036], [-7.599, 1.462, -5.009], [-4.55, 1.475, -5.022], [-1.515, 1.494, -5.053], [-1.519, 4.751, -4.484], [-10.634, 4.751, -4.484], [-7.596, 4.751, -4.484], [-4.557, 4.751, -4.484], [-12.153, 3.757, -4.196], [-9.115, 3.757, -4.196], [-6.076, 3.757, -4.196], [-3.038, 3.757, -4.196], [-12.153, 1.848, -3.866], [-9.115, 1.848, -3.866], [-6.076, 1.848, -3.866], [-3.038, 1.848, -3.866], [-1.519, 6.085, -3.178], [-10.634, 6.085, -3.178], [-7.596, 6.085, -3.178], [-4.557, 6.085, -3.178], [-10.634, 2.013, -2.462], [-7.596, 2.013, -2.462], [-4.557, 2.013, -2.462], [-1.519, 2.013, -2.462], [-10.634, 0.123, -1.775], [-7.596, 0.123, -1.775], [-4.557, 0.123, -1.775], [-1.519, 0.123, -1.775], [-12.153, 4.341, -1.445], [-9.115, 4.341, -1.445], [-6.076, 4.341, -1.445], [-3.038, 4.341, -1.445], [-10.634, 3.348, -1.156], [-7.596, 3.348, -1.156], [-4.557, 3.348, -1.156], [-1.519, 3.348, -1.156], [-12.153, 0.476, -0.616], [-9.115, 0.476, -0.616], [-6.076, 0.476, -0.616], [-3.038, 0.476, -0.616], [-10.634, 2.88, 0.616], [-7.596, 2.88, 0.616], [-4.557, 2.88, 0.616], [-1.519, 2.88, 0.616], [-12.153, 0.008, 1.156], [-9.115, 0.008, 1.156], [-6.076, 0.008, 1.156], [-3.038, 0.008, 1.156], [-12.153, 5.143, 1.445], [-9.115, 5.143, 1.445], [-6.076, 5.143, 1.445], [-3.038, 5.143, 1.445], [-12.153, 3.233, 1.775], [-9.115, 3.233, 1.775], [-6.076, 3.233, 1.775], [-3.038, 3.233, 1.775], [-12.153, 1.343, 2.462], [-9.115, 1.343, 2.462], [-6.076, 1.343, 2.462], [-3.038, 1.343, 2.462], [-10.634, 3.399, 3.178], [-7.596, 3.399, 3.178], [-4.557, 3.399, 3.178], [-1.519, 3.399, 3.178], [-10.634, 1.509, 3.866], [-7.596, 1.509, 3.866], [-4.557, 1.509, 3.866], [-1.519, 1.509, 3.866], [-12.153, 5.727, 4.196], [-9.115, 5.727, 4.196], [-6.076, 5.727, 4.196], [-3.038, 5.727, 4.196], [-10.634, 4.734, 4.484], [-7.596, 4.734, 4.484], [-4.557, 4.734, 4.484], [-1.519, 4.734, 4.484], [-12.145, 1.872, 5.038], [-9.12, 1.864, 5.055], [-6.083, 1.885, 5.023], [-3.034, 1.895, 5.011], [-10.625, 4.327, 6.306], [-7.631, 4.277, 6.275], [-4.559, 4.25, 6.25], [-1.491, 4.302, 6.274], [-3.04, 1.389, 6.756], [-6.074, 1.401, 6.777], [-12.151, 1.386, 6.795], [-9.115, 1.406, 6.822], [-4.56, 0.397, 7.033], [-1.523, 0.405, 7.08], [-7.591, 0.448, 7.181], [-10.63, 0.444, 7.229], [-3.034, 4.631, 7.382], [-6.089, 4.631, 7.376], [-12.145, 4.657, 7.457], [-9.117, 4.672, 7.471], [-3.02, 2.733, 8.04], [-6.112, 2.746, 8.069], [-12.123, 2.731, 8.094], [-9.144, 2.717, 8.184], [-4.578, 4.788, 8.774], [-1.52, 4.784, 8.844], [-7.623, 4.787, 8.857], [-10.619, 4.821, 8.953], [-1.501, 2.847, 9.426], [-4.54, 2.903, 9.416], [-7.552, 2.884, 9.488], [-10.627, 2.879, 9.498], [-4.598, 1.01, 9.659], [-1.513, 0.943, 9.788], [-7.658, 0.987, 10.039], [-4.632, 6.131, 10.061], [-7.586, 6.122, 10.196], [-10.759, 0.958, 10.239], [-1.682, 5.893, 10.332], [-10.687, 6.016, 10.443], [-3.015, 3.218, 10.548], [-12.144, 3.224, 10.594], [-6.004, 3.141, 10.637], [-9.032, 3.177, 10.8], [-9.143, 4.562, 12.284], [-12.141, 3.92, 12.313], [-8.487, 1.96, 12.372], [-11.3, 1.201, 12.333], [-2.91, 3.269, 12.386], [-5.731, 2.652, 12.42], [-6.456, 5.55, 12.423], [-2.264, 0.264, 12.435], [-10.953, 5.93, 13.24], [-1.771, 5.308, 13.329], [-6.73, 0.657, 13.743], [-1.067, 2.137, 13.764], [-3.961, 1.439, 13.814], [-4.654, 4.47, 13.858], [-10.344, 2.9, 13.862], [-7.487, 3.716, 13.91], [-12.172, 4.117, 15.162], [-11.385, 0.954, 15.172], [-9.333, 4.875, 15.233], [-2.071, 0.258, 15.241], [-2.818, 3.323, 15.246], [-8.548, 1.748, 15.262], [-6.474, 5.638, 15.314], [-5.717, 2.532, 15.333], [-6.77, 0.625, 16.732], [-7.52, 3.702, 16.808], [-10.352, 2.929, 16.772], [-1.029, 2.164, 16.724], [-3.891, 1.399, 16.737], [-11.12, 5.984, 16.609], [-1.791, 5.225, 16.601], [-4.651, 4.466, 16.731], [-6.48, 5.613, 18.206], [-5.728, 2.535, 18.205], [-8.568, 1.789, 18.224], [-11.371, 1.013, 18.17], [-2.074, 0.236, 18.16], [-9.322, 4.838, 18.217], [-12.134, 4.086, 18.174], [-2.843, 3.322, 18.163], [-6.755, 0.63, 19.675], [-7.526, 3.698, 19.788], [-10.36, 2.952, 19.798], [-1.046, 2.156, 19.664], [-3.903, 1.398, 19.629], [-11.096, 6.002, 19.607], [-1.78, 5.216, 19.592], [-4.688, 4.443, 19.612]]}, "structure_relaxed_in_r2scan": {"lattice_angstrom": [[-1.519, 6.128, 0.0], [-12.153, 0.0, 0.0], [2.835, -0.454, 36.359]], "species": ["Ga", "Ga", "Ga", "Ga", "Ga", "Ga", "Ga", "Ga", "Ru", "Ru", "Ru", "Ru", "Ru", "Ru", "Ru", "Ga", "Ga", "Ga", "Ga", "Ga", "Ga", "Ga", "Ga", "O", "O", "O", "O", "Ga", "Ga", "Ga", "O", "Ga", "O", "O", "O", "Ga", "Ga", "Ga", "Ga", "O", "O", "O", "O", "O", "O", "O", "O", "Ga", "Ga", "Ga", "Ga", "O", "O", "O", "O", "Ga", "Ga", "Ga", "Ga", "O", "O", "O", "O", "O", "O", "O", "O", "Ga", "Ga", "Ga", "Ga", "O", "O", "O", "O", "Ga", "Ga", "Ga", "Ga", "O", "O", "O", "O", "O", "O", "O", "O", "Ga", "Ga", "Ga", "Ga", "O", "O", "O", "O", "Ga", "Ga", "Ga", "Ga", "O", "O", "O", "O", "O", "O", "O", "O", "Ga", "Ga", "Ga", "Ga", "O", "O", "O", "O", "Ga", "Ga", "Ga", "Ga", "O", "O", "O", "O", "O", "O", "O", "O", "Ga", "Ga", "Ga", "Ga", "O", "O", "O", "O", "Ga", "Ga", "Ga", "Ga", "O", "O", "O", "O", "O", "O", "O", "O", "Ga", "Ga", "Ga", "Ga", "O", "O", "O", "O", "Ga", "Ga", "Ga", "Ga", "O", "O", "O", "O", "O", "O", "O", "O", "Ga", "Ga", "Ga", "Ga", "O", "O", "O", "Ga", "Ga", "O", "Ga", "Ga", "O", "O", "O", "O", "Ga", "Ga", "Ga", "Ga", "Ga", "Ga", "Ga", "Ga", "Ru", "Ru", "Ru", "Ru", "Ru", "Ru", "Ru", "Ru", "Ga", "Ga", "Ga", "Ga", "Ga", "Ga", "Ga", "Ga", "Ru", "Ru", "Ru", "Ru", "Ru", "Ru", "Ru", "Ru", "Ga", "Ga", "Ga", "Ga", "Ga", "Ga", "Ga", "Ga", "Ru", "Ru", "Ru", "Ru", "Ru", "Ru", "Ru", "Ru"], "cartesian_positions_angstrom": [[-4.916, 0.724, -15.385], [-5.674, 3.803, -15.328], [-8.515, 3.064, -15.219], [-7.76, -0.022, -15.221], [-2.063, 1.513, -15.329], [-11.342, 2.359, -15.184], [-2.816, 4.566, -15.231], [-12.086, 5.303, -15.132], [-4.667, 5.747, -13.912], [-7.425, 4.981, -13.83], [-0.252, 0.436, -13.911], [-6.558, 1.878, -13.81], [-9.537, 1.206, -13.762], [-10.354, 4.128, -13.201], [-1.293, 3.604, -13.162], [-5.428, 3.737, -12.493], [-8.25, 3.083, -12.423], [-11.556, 2.15, -12.336], [-7.701, 0.078, -12.379], [-4.837, 0.701, -12.41], [-2.18, 1.426, -12.494], [-12.145, 5.56, -12.288], [-3.031, 5.014, -12.201], [-1.589, 0.204, -10.748], [-4.625, 0.226, -10.614], [-10.642, 0.132, -10.578], [-7.604, 0.164, -10.54], [-1.494, 3.434, -10.458], [-4.577, 3.374, -10.163], [-10.465, 3.622, -10.408], [-12.034, 2.398, -10.242], [-7.519, 3.365, -10.057], [-2.992, 2.383, -9.947], [-6.045, 2.366, -9.59], [-9.129, 2.433, -9.789], [-12.165, 0.489, -9.495], [-3.079, 0.492, -9.472], [-6.092, 0.474, -9.406], [-9.132, 0.531, -9.431], [-1.53, 4.667, -8.942], [-4.544, 4.717, -8.809], [-10.63, 4.709, -8.852], [-7.576, 4.714, -8.753], [-1.484, 0.649, -8.154], [-10.664, 0.632, -8.088], [-4.526, 0.631, -8.046], [-7.622, 0.635, -8.028], [-3.028, 4.833, -7.47], [-12.159, 4.833, -7.483], [-6.063, 4.875, -7.374], [-9.127, 4.862, -7.401], [-12.156, 2.925, -7.2], [-3.041, 2.935, -7.126], [-6.075, 2.984, -6.985], [-9.112, 2.963, -7.058], [-1.518, 1.965, -6.816], [-10.634, 1.977, -6.799], [-4.561, 1.978, -6.771], [-7.593, 1.983, -6.757], [-1.519, 5.162, -6.295], [-10.664, 5.18, -6.268], [-7.601, 5.241, -6.238], [-4.519, 5.223, -6.255], [-10.641, 1.501, -5.028], [-7.6, 1.48, -5.002], [-4.552, 1.488, -5.01], [-1.513, 1.506, -5.039], [-1.519, 4.751, -4.484], [-10.634, 4.751, -4.484], [-7.596, 4.751, -4.484], [-4.557, 4.751, -4.484], [-12.153, 3.757, -4.196], [-9.115, 3.757, -4.196], [-6.076, 3.757, -4.196], [-3.038, 3.757, -4.196], [-12.153, 1.848, -3.866], [-9.115, 1.848, -3.866], [-6.076, 1.848, -3.866], [-3.038, 1.848, -3.866], [-1.519, 6.085, -3.178], [-10.634, 6.085, -3.178], [-7.596, 6.085, -3.178], [-4.557, 6.085, -3.178], [-10.634, 2.013, -2.462], [-7.596, 2.013, -2.462], [-4.557, 2.013, -2.462], [-1.519, 2.013, -2.462], [-10.634, 0.123, -1.775], [-7.596, 0.123, -1.775], [-4.557, 0.123, -1.775], [-1.519, 0.123, -1.775], [-12.153, 4.341, -1.445], [-9.115, 4.341, -1.445], [-6.076, 4.341, -1.445], [-3.038, 4.341, -1.445], [-10.634, 3.348, -1.156], [-7.596, 3.348, -1.156], [-4.557, 3.348, -1.156], [-1.519, 3.348, -1.156], [-12.153, 0.476, -0.616], [-9.115, 0.476, -0.616], [-6.076, 0.476, -0.616], [-3.038, 0.476, -0.616], [-10.634, 2.88, 0.616], [-7.596, 2.88, 0.616], [-4.557, 2.88, 0.616], [-1.519, 2.88, 0.616], [-12.153, 0.008, 1.156], [-9.115, 0.008, 1.156], [-6.076, 0.008, 1.156], [-3.038, 0.008, 1.156], [-12.153, 5.143, 1.445], [-9.115, 5.143, 1.445], [-6.076, 5.143, 1.445], [-3.038, 5.143, 1.445], [-12.153, 3.233, 1.775], [-9.115, 3.233, 1.775], [-6.076, 3.233, 1.775], [-3.038, 3.233, 1.775], [-12.153, 1.343, 2.462], [-9.115, 1.343, 2.462], [-6.076, 1.343, 2.462], [-3.038, 1.343, 2.462], [-10.634, 3.399, 3.178], [-7.596, 3.399, 3.178], [-4.557, 3.399, 3.178], [-1.519, 3.399, 3.178], [-10.634, 1.509, 3.866], [-7.596, 1.509, 3.866], [-4.557, 1.509, 3.866], [-1.519, 1.509, 3.866], [-12.153, 5.727, 4.196], [-9.115, 5.727, 4.196], [-6.076, 5.727, 4.196], [-3.038, 5.727, 4.196], [-10.634, 4.734, 4.484], [-7.596, 4.734, 4.484], [-4.557, 4.734, 4.484], [-1.519, 4.734, 4.484], [-12.147, 1.852, 5.03], [-9.121, 1.848, 5.042], [-6.083, 1.87, 5.01], [-3.033, 1.874, 5.004], [-10.638, 4.315, 6.297], [-7.641, 4.257, 6.253], [-4.551, 4.241, 6.238], [-1.49, 4.309, 6.27], [-3.045, 1.37, 6.758], [-6.076, 1.375, 6.77], [-12.154, 1.371, 6.798], [-9.117, 1.388, 6.818], [-4.562, 0.366, 6.969], [-1.526, 0.396, 7.084], [-7.596, 0.416, 7.129], [-10.632, 0.426, 7.2], [-3.025, 4.622, 7.404], [-6.095, 4.603, 7.362], [-12.152, 4.645, 7.489], [-9.129, 4.645, 7.47], [-3.008, 2.723, 8.026], [-6.124, 2.729, 8.038], [-12.138, 2.709, 8.093], [-9.151, 2.7, 8.164], [-4.59, 4.772, 8.749], [-1.528, 4.774, 8.856], [-7.616, 4.763, 8.808], [-10.63, 4.803, 8.942], [-1.51, 2.806, 9.434], [-4.543, 2.902, 9.401], [-7.551, 2.858, 9.476], [-10.626, 2.856, 9.494], [-4.61, 1.023, 9.534], [-1.568, 0.895, 9.876], [-7.652, 0.952, 9.954], [-4.716, 6.1, 10.068], [-7.568, 6.125, 10.136], [-10.772, 0.96, 10.223], [-1.704, 5.841, 10.424], [-10.686, 6.035, 10.455], [-3.028, 3.208, 10.535], [-12.148, 3.197, 10.58], [-6.004, 3.104, 10.617], [-9.019, 3.17, 10.771], [-9.092, 4.533, 12.267], [-12.135, 3.922, 12.283], [-8.472, 1.982, 12.446], [-11.228, 1.235, 12.324], [-2.89, 3.288, 12.377], [-5.726, 2.658, 12.422], [-6.397, 5.61, 12.331], [-2.309, 0.301, 12.466], [-10.894, 5.906, 13.112], [-1.768, 5.359, 13.172], [-6.701, 0.652, 13.731], [-1.018, 2.166, 13.785], [-3.934, 1.508, 13.826], [-4.648, 4.477, 13.892], [-10.345, 2.931, 13.934], [-7.436, 3.783, 13.909], [-12.192, 4.176, 15.15], [-11.391, 0.97, 15.18], [-9.306, 4.917, 15.232], [-2.076, 0.295, 15.248], [-2.803, 3.341, 15.259], [-8.494, 1.805, 15.276], [-6.449, 5.703, 15.306], [-5.71, 2.537, 15.341], [-6.751, 0.655, 16.724], [-7.507, 3.74, 16.826], [-10.329, 2.982, 16.767], [-1.014, 2.197, 16.747], [-3.86, 1.443, 16.786], [-11.111, 6.033, 16.582], [-1.791, 5.259, 16.588], [-4.664, 4.496, 16.717], [-6.463, 5.646, 18.204], [-5.721, 2.583, 18.206], [-8.552, 1.836, 18.214], [-11.356, 1.055, 18.162], [-2.058, 0.261, 18.168], [-9.301, 4.865, 18.206], [-12.118, 4.118, 18.162], [-2.83, 3.381, 18.163], [-6.746, 0.654, 19.64], [-7.491, 3.759, 19.784], [-10.337, 2.976, 19.817], [-1.04, 2.205, 19.668], [-3.906, 1.448, 19.606], [-11.072, 6.025, 19.552], [-1.757, 5.25, 19.571], [-4.666, 4.487, 19.612]]}}, {"contact_face": "(110)", "contact_strains_percent": [1.3, -3.7], "area_angstrom2": 74.5, "formula": "Ga106O96Ru36", "electron_barrier_eV": 1.12, "hole_barrier_eV": 3.07, "interface_energy_J_per_m2": 1.27, "rough_electron_barriers_at_the_semiconductors_upper_and_lower_faces_from_the_field_in_its_middle_eV": [1.25, 0.99], "k_mesh": [4, 2, 1], "largest_force_eV_per_angstrom": 0.103, "relaxation_settled": true, "thickest_mixed_layer_angstrom": 0.0, "contact_atoms": 78, "contact_atoms_over_3.6_angstrom_from_the_semiconductors": 60, "structure_from_the_learned_potential": {"lattice_angstrom": [[-6.077, 0.0, 0.0], [0.0, -12.256, 0.0], [2.217, -1.934, 37.694]], "species": ["Ga", "Ga", "Ga", "Ga", "Ga", "Ga", "Ru", "Ru", "Ru", "Ru", "Ru", "Ru", "Ga", "Ga", "Ga", "Ga", "Ru", "Ru", "Ga", "Ga", "O", "O", "O", "O", "Ga", "Ga", "Ga", "Ga", "O", "O", "O", "O", "Ga", "Ga", "Ga", "Ga", "O", "O", "O", "O", "O", "O", "O", "O", "Ga", "Ga", "Ga", "Ga", "O", "O", "O", "O", "Ga", "Ga", "Ga", "Ga", "O", "O", "O", "O", "O", "O", "O", "O", "Ga", "Ga", "Ga", "Ga", "O", "O", "O", "O", "Ga", "Ga", "Ga", "Ga", "O", "O", "O", "O", "O", "O", "O", "O", "Ga", "Ga", "Ga", "Ga", "O", "O", "O", "O", "Ga", "Ga", "Ga", "Ga", "O", "O", "O", "O", "O", "O", "O", "O", "Ga", "Ga", "Ga", "Ga", "O", "O", "O", "O", "Ga", "Ga", "Ga", "Ga", "O", "O", "O", "O", "O", "O", "O", "O", "Ga", "Ga", "Ga", "Ga", "O", "O", "O", "O", "Ga", "Ga", "Ga", "Ga", "O", "O", "O", "O", "O", "O", "O", "O", "Ga", "Ga", "Ga", "Ga", "O", "O", "O", "O", "Ga", "Ga", "Ga", "Ga", "O", "O", "O", "O", "O", "O", "O", "O", "Ga", "Ga", "Ga", "Ga", "O", "O", "O", "O", "Ga", "Ga", "Ga", "Ga", "O", "O", "O", "O", "Ga", "Ga", "Ga", "Ga", "Ga", "Ga", "Ru", "Ru", "Ru", "Ru", "Ru", "Ru", "Ru", "Ru", "Ru", "Ru", "Ga", "Ga", "Ga", "Ga", "Ga", "Ga", "Ru", "Ga", "Ru", "Ga", "Ru", "Ga", "Ru", "Ga", "Ru", "Ga", "Ru", "Ga", "Ru", "Ga", "Ru", "Ga", "Ru", "Ga", "Ru", "Ga", "Ru", "Ga", "Ru", "Ga", "Ru", "Ga", "Ru", "Ga", "Ru", "Ga", "Ru", "Ga", "Ru", "Ga", "Ru", "Ga"], "cartesian_positions_angstrom": [[-3.711, -6.964, -14.556], [-0.673, -6.964, -14.556], [-3.676, -2.88, -14.385], [-0.638, -2.88, -14.385], [-0.723, -11.05, -14.451], [-3.761, -11.05, -14.451], [-5.332, -9.006, -14.46], [-2.294, -9.006, -14.46], [-5.157, -4.985, -14.408], [-2.119, -4.985, -14.408], [-5.276, -0.788, -14.313], [-2.238, -0.788, -14.313], [-0.83, -8.819, -12.51], [-3.869, -8.819, -12.51], [-0.534, -4.99, -12.38], [-3.572, -4.99, -12.38], [-5.106, -2.912, -12.236], [-2.068, -2.912, -12.236], [-3.773, -0.792, -12.263], [-0.734, -0.792, -12.263], [-3.338, -5.962, -10.784], [-0.3, -5.962, -10.784], [-4.218, -12.037, -10.73], [-1.18, -12.037, -10.731], [-3.389, -2.662, -10.163], [-0.351, -2.662, -10.163], [-1.258, -8.912, -10.12], [-4.296, -8.912, -10.12], [-4.879, -3.778, -9.933], [-1.84, -3.778, -9.933], [-5.81, -9.895, -9.715], [-2.772, -9.895, -9.715], [-4.803, -5.716, -9.57], [-1.765, -5.716, -9.57], [-2.768, -11.784, -9.527], [-5.807, -11.784, -9.528], [-1.545, -7.548, -8.858], [-4.584, -7.549, -8.858], [-6.059, -1.419, -8.841], [-3.022, -1.419, -8.841], [-3.096, -5.51, -8.134], [-0.058, -5.511, -8.134], [-4.5, -11.655, -8.072], [-1.461, -11.654, -8.072], [-3.084, -7.383, -7.407], [-0.046, -7.383, -7.406], [-1.471, -1.264, -7.394], [-4.509, -1.264, -7.393], [-4.522, -3.19, -7.179], [-1.484, -3.19, -7.179], [-3.083, -9.286, -7.073], [-0.045, -9.286, -7.074], [-3.004, -4.175, -6.82], [-6.042, -4.176, -6.82], [-4.602, -10.292, -6.796], [-1.564, -10.291, -6.796], [-4.595, -7.017, -6.263], [-2.996, -0.935, -6.26], [-1.557, -7.016, -6.263], [0.041, -0.936, -6.26], [-4.565, -10.781, -5.032], [-3.033, -4.629, -5.046], [-1.526, -10.781, -5.032], [0.006, -4.629, -5.046], [-4.557, -7.505, -4.484], [-3.038, -1.377, -4.484], [-1.519, -7.505, -4.484], [0.0, -1.377, -4.484], [-4.557, -2.371, -4.196], [-3.038, -8.498, -4.196], [-1.519, -2.371, -4.196], [0.0, -8.498, -4.196], [-4.557, -4.28, -3.866], [-3.038, -10.408, -3.866], [-1.519, -4.28, -3.866], [0.0, -10.408, -3.866], [-4.557, -6.171, -3.178], [-3.038, -0.043, -3.178], [-1.519, -6.171, -3.178], [0.0, -0.043, -3.178], [-4.557, -10.242, -2.462], [-3.038, -4.115, -2.462], [-1.519, -10.242, -2.462], [0.0, -4.115, -2.462], [-4.557, -12.133, -1.775], [-3.038, -6.005, -1.775], [-1.519, -12.133, -1.775], [0.0, -6.005, -1.775], [-4.557, -1.787, -1.445], [-3.038, -7.915, -1.445], [-1.519, -1.787, -1.445], [0.0, -7.915, -1.445], [-4.557, -8.908, -1.156], [-3.038, -2.78, -1.156], [-1.519, -8.908, -1.156], [0.0, -2.78, -1.156], [-4.557, -5.652, -0.616], [-3.038, -11.78, -0.616], [-1.519, -5.652, -0.616], [0.0, -11.78, -0.616], [-4.557, -9.376, 0.616], [-3.038, -3.248, 0.616], [-1.519, -9.376, 0.616], [0.0, -3.248, 0.616], [-4.557, -6.119, 1.156], [-3.038, -12.247, 1.156], [-1.519, -6.119, 1.156], [0.0, -12.247, 1.156], [-4.557, -0.985, 1.445], [-3.038, -7.113, 1.445], [-1.519, -0.985, 1.445], [0.0, -7.113, 1.445], [-4.557, -2.894, 1.775], [-3.038, -9.022, 1.775], [-1.519, -2.894, 1.775], [0.0, -9.022, 1.775], [-4.557, -4.785, 2.462], [-3.038, -10.913, 2.462], [-1.519, -4.785, 2.462], [0.0, -10.913, 2.462], [-4.557, -8.857, 3.178], [-3.038, -2.729, 3.178], [-1.519, -8.857, 3.178], [0.0, -2.729, 3.178], [-4.557, -10.747, 3.866], [-3.038, -4.619, 3.866], [-1.519, -10.747, 3.866], [0.0, -4.619, 3.866], [-4.557, -0.401, 4.196], [-3.038, -6.529, 4.196], [-1.519, -0.401, 4.196], [0.0, -6.529, 4.196], [-4.557, -7.522, 4.484], [-3.038, -1.394, 4.484], [-1.519, -7.522, 4.484], [0.0, -1.394, 4.484], [-4.557, -4.229, 5.019], [-3.038, -10.396, 5.033], [-1.519, -4.23, 5.019], [0.0, -10.396, 5.034], [-4.557, -8.001, 6.256], [-3.038, -1.83, 6.276], [-1.519, -8.001, 6.256], [0.0, -1.83, 6.276], [-1.517, -4.716, 6.781], [-4.556, -4.716, 6.781], [-6.075, -10.864, 6.798], [-3.036, -10.864, 6.798], [-3.037, -5.708, 7.051], [-6.075, -5.708, 7.051], [-1.518, -11.836, 7.159], [-4.556, -11.836, 7.159], [-3.038, -7.608, 7.405], [0.0, -7.608, 7.404], [-1.519, -1.492, 7.433], [-4.557, -1.492, 7.433], [-1.519, -3.386, 8.092], [-4.558, -3.386, 8.092], [-6.076, -9.53, 8.102], [-3.038, -9.53, 8.102], [-4.558, -7.455, 8.793], [-1.519, -7.455, 8.793], [-0.0, -1.35, 8.872], [-3.039, -1.349, 8.872], [-1.52, -9.345, 9.454], [-4.558, -9.345, 9.454], [-6.076, -3.277, 9.487], [-3.038, -3.276, 9.487], [-6.076, -5.17, 9.775], [-3.038, -5.17, 9.775], [-1.518, -11.244, 9.984], [-4.556, -11.244, 9.984], [-4.557, -6.148, 10.167], [-1.519, -6.147, 10.167], [0.001, -0.102, 10.269], [-3.037, -0.102, 10.269], [-3.038, -8.975, 10.616], [0.0, -8.975, 10.616], [-1.518, -3.038, 10.671], [-4.556, -3.038, 10.671], [-4.55, -10.922, 12.393], [-1.512, -10.922, 12.393], [-1.51, -2.624, 12.456], [-4.548, -2.624, 12.456], [-1.508, -6.856, 12.52], [-4.547, -6.856, 12.52], [-3.033, -8.962, 12.593], [-6.071, -8.962, 12.593], [-3.029, -0.583, 12.723], [-6.067, -0.583, 12.724], [-6.068, -2.855, 14.503], [-3.03, -2.855, 14.503], [-3.026, -6.818, 14.593], [-6.064, -6.818, 14.593], [-6.065, -10.92, 14.689], [-3.027, -10.92, 14.689], [-1.509, -4.825, 14.645], [-4.548, -4.825, 14.645], [-4.546, -8.882, 14.697], [-1.508, -8.882, 14.697], [-1.509, -0.764, 14.787], [-4.547, -0.764, 14.787], [-6.063, -8.868, 16.805], [-1.509, -10.949, 16.798], [-6.063, -4.813, 16.832], [-1.505, -6.837, 16.813], [-6.066, -0.779, 16.821], [-1.508, -2.805, 16.787], [-3.025, -8.868, 16.805], [-4.547, -10.949, 16.798], [-3.025, -4.813, 16.832], [-4.543, -6.837, 16.813], [-3.028, -0.779, 16.821], [-4.546, -2.805, 16.787], [-6.059, -6.841, 18.975], [-1.506, -8.897, 18.925], [-6.065, -2.788, 18.99], [-1.503, -4.813, 18.991], [-6.069, -10.956, 18.906], [-1.513, -0.749, 18.966], [-3.021, -6.841, 18.975], [-4.544, -8.897, 18.925], [-3.027, -2.788, 18.99], [-4.541, -4.813, 18.991], [-3.03, -10.956, 18.906], [-4.551, -0.749, 18.966], [-6.054, -4.811, 21.164], [-1.486, -6.86, 21.113], [-6.08, -0.739, 21.094], [-1.513, -2.775, 21.166], [-6.061, -8.917, 21.036], [-1.527, -10.959, 21.028], [-3.015, -4.811, 21.164], [-4.524, -6.86, 21.113], [-3.042, -0.739, 21.094], [-4.551, -2.775, 21.166], [-3.023, -8.917, 21.036], [-4.565, -10.959, 21.028]]}, "structure_relaxed_in_r2scan": {"lattice_angstrom": [[-6.077, 0.0, 0.0], [0.0, -12.256, 0.0], [2.212, -1.895, 37.675]], "species": ["Ga", "Ga", "Ga", "Ga", "Ga", "Ga", "Ru", "Ru", "Ru", "Ru", "Ru", "Ru", "Ga", "Ga", "Ga", "Ga", "Ru", "Ru", "Ga", "Ga", "O", "O", "O", "O", "Ga", "Ga", "Ga", "Ga", "O", "O", "O", "O", "Ga", "Ga", "Ga", "Ga", "O", "O", "O", "O", "O", "O", "O", "O", "Ga", "Ga", "Ga", "Ga", "O", "O", "O", "O", "Ga", "Ga", "Ga", "Ga", "O", "O", "O", "O", "O", "O", "O", "O", "Ga", "Ga", "Ga", "Ga", "O", "O", "O", "O", "Ga", "Ga", "Ga", "Ga", "O", "O", "O", "O", "O", "O", "O", "O", "Ga", "Ga", "Ga", "Ga", "O", "O", "O", "O", "Ga", "Ga", "Ga", "Ga", "O", "O", "O", "O", "O", "O", "O", "O", "Ga", "Ga", "Ga", "Ga", "O", "O", "O", "O", "Ga", "Ga", "Ga", "Ga", "O", "O", "O", "O", "O", "O", "O", "O", "Ga", "Ga", "Ga", "Ga", "O", "O", "O", "O", "Ga", "Ga", "Ga", "Ga", "O", "O", "O", "O", "O", "O", "O", "O", "Ga", "Ga", "Ga", "Ga", "O", "O", "O", "O", "Ga", "Ga", "Ga", "Ga", "O", "O", "O", "O", "O", "O", "O", "O", "Ga", "Ga", "Ga", "Ga", "O", "O", "O", "O", "Ga", "Ga", "Ga", "Ga", "O", "O", "O", "O", "Ga", "Ga", "Ga", "Ga", "Ga", "Ga", "Ru", "Ru", "Ru", "Ru", "Ru", "Ru", "Ru", "Ru", "Ru", "Ru", "Ga", "Ga", "Ga", "Ga", "Ga", "Ga", "Ru", "Ga", "Ru", "Ga", "Ru", "Ga", "Ru", "Ga", "Ru", "Ga", "Ru", "Ga", "Ru", "Ga", "Ru", "Ga", "Ru", "Ga", "Ru", "Ga", "Ru", "Ga", "Ru", "Ga", "Ru", "Ga", "Ru", "Ga", "Ru", "Ga", "Ru", "Ga", "Ru", "Ga", "Ru", "Ga"], "cartesian_positions_angstrom": [[-3.716, -7.001, -14.568], [-0.678, -7.001, -14.568], [-3.687, -2.896, -14.388], [-0.648, -2.896, -14.388], [-0.724, -11.06, -14.452], [-3.762, -11.06, -14.452], [-5.334, -9.031, -14.457], [-2.296, -9.031, -14.457], [-5.166, -5.021, -14.417], [-2.127, -5.021, -14.417], [-5.287, -0.796, -14.289], [-2.249, -0.796, -14.289], [-0.828, -8.81, -12.505], [-3.866, -8.81, -12.505], [-0.551, -5.017, -12.394], [-3.59, -5.017, -12.394], [-5.166, -2.918, -12.267], [-2.128, -2.918, -12.267], [-3.796, -0.807, -12.239], [-0.758, -0.807, -12.239], [-3.333, -5.95, -10.779], [-0.295, -5.95, -10.778], [-4.214, -12.038, -10.714], [-1.176, -12.038, -10.714], [-3.365, -2.658, -10.145], [-0.327, -2.658, -10.145], [-1.255, -8.907, -10.133], [-4.293, -8.907, -10.133], [-4.857, -3.763, -9.951], [-1.819, -3.763, -9.951], [-5.805, -9.892, -9.691], [-2.767, -9.892, -9.691], [-4.798, -5.71, -9.566], [-1.76, -5.71, -9.565], [-2.76, -11.77, -9.518], [-5.798, -11.77, -9.518], [-1.55, -7.541, -8.843], [-4.588, -7.54, -8.843], [-6.043, -1.413, -8.823], [-3.004, -1.414, -8.823], [-3.094, -5.493, -8.134], [-0.055, -5.493, -8.134], [-4.492, -11.648, -8.057], [-1.454, -11.649, -8.058], [-3.083, -7.374, -7.414], [-0.045, -7.374, -7.414], [-1.466, -1.25, -7.393], [-4.505, -1.249, -7.393], [-4.518, -3.18, -7.165], [-1.48, -3.18, -7.164], [-3.082, -9.272, -7.054], [-0.044, -9.272, -7.054], [-3.0, -4.164, -6.819], [-6.038, -4.164, -6.819], [-4.601, -10.276, -6.798], [-1.563, -10.277, -6.798], [-4.594, -7.012, -6.257], [-2.994, -0.936, -6.252], [-1.556, -7.012, -6.257], [0.044, -0.936, -6.252], [-4.564, -10.764, -5.027], [-3.032, -4.613, -5.041], [-1.526, -10.764, -5.027], [0.006, -4.613, -5.042], [-4.557, -7.505, -4.484], [-3.038, -1.377, -4.484], [-1.519, -7.505, -4.484], [0.0, -1.377, -4.484], [-4.557, -2.371, -4.196], [-3.038, -8.498, -4.196], [-1.519, -2.371, -4.196], [0.0, -8.498, -4.196], [-4.557, -4.28, -3.866], [-3.038, -10.408, -3.866], [-1.519, -4.28, -3.866], [0.0, -10.408, -3.866], [-4.557, -6.171, -3.178], [-3.038, -0.043, -3.178], [-1.519, -6.171, -3.178], [0.0, -0.043, -3.178], [-4.557, -10.242, -2.462], [-3.038, -4.115, -2.462], [-1.519, -10.242, -2.462], [0.0, -4.115, -2.462], [-4.557, -12.133, -1.775], [-3.038, -6.005, -1.775], [-1.519, -12.133, -1.775], [0.0, -6.005, -1.775], [-4.557, -1.787, -1.445], [-3.038, -7.915, -1.445], [-1.519, -1.787, -1.445], [0.0, -7.915, -1.445], [-4.557, -8.908, -1.156], [-3.038, -2.78, -1.156], [-1.519, -8.908, -1.156], [0.0, -2.78, -1.156], [-4.557, -5.652, -0.616], [-3.038, -11.78, -0.616], [-1.519, -5.652, -0.616], [0.0, -11.78, -0.616], [-4.557, -9.376, 0.616], [-3.038, -3.248, 0.616], [-1.519, -9.376, 0.616], [0.0, -3.248, 0.616], [-4.557, -6.119, 1.156], [-3.038, -12.247, 1.156], [-1.519, -6.119, 1.156], [0.0, -12.247, 1.156], [-4.557, -0.985, 1.445], [-3.038, -7.113, 1.445], [-1.519, -0.985, 1.445], [0.0, -7.113, 1.445], [-4.557, -2.894, 1.775], [-3.038, -9.022, 1.775], [-1.519, -2.894, 1.775], [0.0, -9.022, 1.775], [-4.557, -4.785, 2.462], [-3.038, -10.913, 2.462], [-1.519, -4.785, 2.462], [0.0, -10.913, 2.462], [-4.557, -8.857, 3.178], [-3.038, -2.729, 3.178], [-1.519, -8.857, 3.178], [0.0, -2.729, 3.178], [-4.557, -10.747, 3.866], [-3.038, -4.619, 3.866], [-1.519, -10.747, 3.866], [0.0, -4.619, 3.866], [-4.557, -0.401, 4.196], [-3.038, -6.529, 4.196], [-1.519, -0.401, 4.196], [0.0, -6.529, 4.196], [-4.557, -7.522, 4.484], [-3.038, -1.394, 4.484], [-1.519, -7.522, 4.484], [0.0, -1.394, 4.484], [-4.557, -4.247, 5.014], [-3.038, -10.419, 5.033], [-1.519, -4.247, 5.014], [0.0, -10.419, 5.033], [-4.556, -8.009, 6.251], [-3.037, -1.824, 6.272], [-1.518, -8.009, 6.251], [0.001, -1.824, 6.272], [-1.518, -4.744, 6.778], [-4.556, -4.744, 6.778], [-6.075, -10.888, 6.801], [-3.037, -10.888, 6.801], [-3.037, -5.734, 7.033], [-6.075, -5.734, 7.033], [-1.518, -11.854, 7.17], [-4.556, -11.854, 7.17], [-3.037, -7.628, 7.413], [0.002, -7.628, 7.413], [-1.518, -1.512, 7.438], [-4.556, -1.512, 7.439], [-1.517, -3.404, 8.076], [-4.555, -3.404, 8.076], [-6.074, -9.552, 8.1], [-3.036, -9.552, 8.1], [-4.555, -7.474, 8.791], [-1.517, -7.474, 8.791], [0.002, -1.372, 8.869], [-3.036, -1.372, 8.869], [-1.516, -9.357, 9.453], [-4.554, -9.357, 9.453], [-6.073, -3.312, 9.472], [-3.035, -3.312, 9.472], [-6.073, -5.199, 9.732], [-3.035, -5.199, 9.732], [-1.515, -11.262, 10.048], [-4.553, -11.262, 10.048], [-4.554, -6.155, 10.18], [-1.516, -6.155, 10.18], [0.004, -0.166, 10.309], [-3.034, -0.166, 10.309], [-3.034, -9.033, 10.618], [0.004, -9.033, 10.618], [-1.516, -3.1, 10.657], [-4.554, -3.1, 10.657], [-4.552, -10.922, 12.263], [-1.514, -10.922, 12.263], [-1.514, -2.585, 12.412], [-4.552, -2.585, 12.412], [-1.513, -6.848, 12.522], [-4.552, -6.848, 12.522], [-3.032, -8.941, 12.62], [-6.071, -8.941, 12.62], [-3.033, -0.573, 12.789], [-6.071, -0.573, 12.789], [-6.071, -2.85, 14.443], [-3.033, -2.85, 14.443], [-3.033, -6.773, 14.581], [-6.071, -6.773, 14.581], [-6.071, -10.884, 14.616], [-3.032, -10.884, 14.616], [-1.513, -4.796, 14.682], [-4.552, -4.796, 14.682], [-4.551, -8.836, 14.688], [-1.513, -8.836, 14.688], [-1.514, -0.765, 14.836], [-4.552, -0.765, 14.836], [-6.07, -8.855, 16.795], [-1.514, -10.925, 16.757], [-6.069, -4.784, 16.834], [-1.51, -6.806, 16.797], [-6.071, -0.756, 16.846], [-1.512, -2.788, 16.806], [-3.032, -8.855, 16.795], [-4.552, -10.925, 16.757], [-3.03, -4.784, 16.834], [-4.548, -6.806, 16.797], [-3.033, -0.756, 16.846], [-4.55, -2.788, 16.806], [-6.059, -6.815, 18.965], [-1.508, -8.872, 18.907], [-6.067, -2.775, 19.004], [-1.506, -4.79, 18.987], [-6.071, -10.924, 18.864], [-1.514, -0.725, 18.974], [-3.021, -6.815, 18.965], [-4.547, -8.872, 18.907], [-3.029, -2.775, 19.004], [-4.544, -4.79, 18.987], [-3.033, -10.924, 18.864], [-4.552, -0.725, 18.974], [-6.055, -4.797, 21.16], [-1.489, -6.853, 21.088], [-6.071, -0.722, 21.075], [-1.515, -2.749, 21.166], [-6.062, -8.898, 21.009], [-1.528, -10.944, 21.017], [-3.016, -4.797, 21.16], [-4.527, -6.853, 21.088], [-3.033, -0.722, 21.075], [-4.553, -2.749, 21.166], [-3.024, -8.898, 21.009], [-4.566, -10.944, 21.017]]}}], "notes_on_the_results": {"notes": ["the search could add or remove atoms at the chemical potentials given, as if from a reservoir, and the interface energy includes what that gained; had the two crystals been their only source, with pure elements left over, the same cells would give 1.36 J/m², or less if those elements reacted in turn", "the valence edge is the highest level on the k-mesh, without spin–orbit coupling, so the gap and the hole barrier may be a little over this method's converged values"]}, "run_times": ["structure search with the learned potential PET-MAD, 6 runs (231 to 241 atoms): 805 to 1,287 s each on 16 vCPUs (AMD EPYC).", "r²SCAN relaxation, 3 runs (231 to 238 atoms): 451 to 912 s each on 16 vCPUs (Intel Xeon).", "r²SCAN single point (232 atoms): 1,777 s on 16 vCPUs (Intel Xeon).", "r²SCAN single point, 2 runs (231 to 238 atoms): 264 to 427 s each on 16 vCPUs (Intel Xeon)."]}